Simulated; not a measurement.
{"formula": "LiCu2P2", "space_group": "I4/mmm", "property": "optical response and colour of a metal", "method": {"name": "r²SCAN", "program": "dft", "known_error": "In our tests on 21 metals, its reflectance near 633 nm missed the measured one by 4 percentage points in the median, but by 19 to 28 in copper, TiN and AuAl₂, and in an earlier test by 38 in VN."}, "notes": ["The spectrum is that of independent particles, without local fields or spin–orbit coupling. The free electrons' damping isn't calculated, but taken as 0.1 eV. The transitions between bands are smeared by 0.1 eV, and their lifetimes, which would smooth peaks and dips, are left out.", "A reflectance is a flat surface's at normal incidence, and the colour is that of its mirror reflection in daylight. They and ε are means over polarisations. The film is free-standing and has that mean ε, and the sunlight is AM1.5G. The sphere is far smaller than the wavelength, and a value for a range is a mean over photon energy. The dip is the lowest clear local minimum from 390 to 750 nm, and its place is only rough.", "r²SCAN puts the filled d bands of Cu too high, so any transitions from them begin too low, in a true metal by some tenths of an eV.", "The lowest plasmon is taken as the first energy at which ε₁ rises through zero with an ε₂ under 2, or under 5 if that zero is sharp. The strongest peak of energy loss can lie far higher. Over 8 eV ε₁ often grazes zero, so the plasmon can be many eV wide, and another zero could have counted. Its energy hasn't been tested against measurement."], "structure": {"cell": {"a": 3.859, "c": 9.491}, "sites": [["Li", "2a", 0, 0, 0], ["Cu", "4d", 0, 0.5, 0.25], ["P", "4e", 0, 0, 0.3871]], "relaxed_in": "r²SCAN", "starting_structure": "a measured one from the Crystallography Open Database"}, "values": {"unscreened_plasma_energy_of_free_electrons_eV": 4.9, "least_unscreened_plasma_energy_over_polarisations_eV": 4.84, "polarisation_of_plasmon_and_onset": "none, as they are those of the mean ε", "lowest_plasmon_eV": 18.43, "interband_onset_eV": null, "reflectance_percent": {"450 nm": 42, "550 nm": 29, "633 nm": 23, "650 nm": 23}, "permittivity_at_633_nm": {"ε1": 6.3, "ε2": 4.7}, "dip_in_reflectance": {"wavelength_nm": 740, "reflectance_percent": 16}, "interband_ε2": {"0.5 eV": 9.1, "0.75 eV": 4.9, "1 eV": 3.3, "1.25 eV": 3.3, "1.5 eV": 2.4, "2 eV": 4.1, "3 eV": 10, "5 eV": 9.7}, "colour_CIELAB": {"L*": 61, "a*": -3, "b*": -15, "C*": 16}, "sunlight_absorbed_by_an_opaque_piece_percent": 55, "daylight_through_a_10_nm_film_percent": 51, "width_of_hyperbolic_range_eV": 0.0, "absorption_of_a_small_sphere_in_water_um2_per_um3": {"400 to 700 nm": 9.1, "700 to 1350 nm": 18}, "mean_interband_ε2_from_800_to_2500_nm": 4.2}, "ground_state": {"method": "r²SCAN", "program": "dft", "energy_above_hull_meV_per_atom": 0, "magnetic_order": "none"}, "notes_on_the_results": {"notes": ["The free electrons' plasma energy is 4.90 eV (4.8 across c and 5.0 along c). The mean ε₁ first rises through zero at 1.47 eV, but with an ε₂ of 3.3 that is too damped to count as a plasmon. With such a loss a zero counts only if its width is under a fifth of its energy, and this one's width is 0.33 eV. The lowest zero that is sharp, or has little loss, is the plasmon at 18.43 eV. By axis, the lowest plasmons are: 1.61 eV across c and none under 8 eV (a zero at 1.24 eV is too damped) along c.", "Up to 8 eV, the mean ε₂ of the transitions between bands has local peaks of 20 at 2.8 eV and 15 at 4.3 eV. It is already over 1 at 0.3 eV, the lowest energy that is looked at, so no onset is given. A clear window, in which it stays under 1 just above the plasmon, is looked for only where the plasmon lies under 5 eV.", "At 633 nm, by axis, ε is 3.8 + 2.6i across c and 11 + 8.9i along c. Depending on the polarisation, it reflects 16% across c and 37% along c, a contrast of 21 points.", "Between 0.5 and 5 eV, a small sphere of it in water absorbs with its most prominent peak at 1.44 eV, where its cross-section for each volume is 42 μm² per μm³ and ε is −3.0 + 2.5i for the polarisation that absorbs most. By 5 eV that cross-section has risen further, to 57. The sphere's plasmon needs ε₁ near −3.5 and a small ε₂.", "From 6.11 eV to 7.02 eV, ε₁ is negative for one polarisation and positive for another, and that is the widest of several such stretches. But to count as hyperbolic it has to be larger in size than ε₂ in both, and no such range is 0.05 eV wide. Within that stretch it comes nearest at 6.72 eV, where ε is −1.1 + 6.1i across c and 1.7 + 6.4i along c."]}, "run_times": {"this_property": ["r²SCAN single point with independent-particle optics (5 atoms, 864 k-points, 23 empty bands): 71 s on 4 vCPUs (AMD EPYC)."]}}